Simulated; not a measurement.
{"formula": "LaAlGe", "space_group": "I4_1md", "property": "surface energy and work function", "of": {"face": "(0 0 1)", "terminations": ["half a plane of La, with Ge at 1.24 Å beneath it as cut", "half a plane of La, with Al at 1.23 Å beneath it as cut"]}, "method": {"name": "r²SCAN on a slab", "program": "dft", "known_error": "In our r²SCAN tests, work functions were 0.2 eV too low on average and up to 0.7 (37 faces of 16 crystals), and five elements' mean surface energies within 21% of measurement; compounds' are untested."}, "notes": ["The surface stress is rough: in our test on one face of a metal, it went from 0.8 to 1.9 N/m with the mesh and the thickness.", "The cut leaves half of one plane on each side, and a face that ends in a whole plane can have very different values.", "The cut breaks 15.7 La–Al (3.29 to 3.33 Å), 15.7 La–Ge (3.29 to 3.33 Å) and 5.2 Al–Ge (2.46 Å) bonds per nm², for the two new faces together.", "The slab's two sides differ, so its energy and stress are their means, and any pair of numbers is in the order of the terminations.", "The slab is bare and stoichiometric. A learned potential (PET-OMat) chose its cut and starting positions, from which r²SCAN relaxed it, with its middle held. A reconstruction may have been missed, and no other thickness was tried."], "values": {"mean_surface_energy_J_per_m2": 1.26, "work_function_eV": [2.65, 2.97], "mean_tensile_surface_stress_averaged_over_directions_N_per_m": 1.0, "outer_atoms_move_out_from_slab_middle_A": [{"La": -0.26}, {"La": -0.12}]}, "structure": {"cell": {"a": 4.377, "c": 14.759}, "sites": [["La", "4a", 0, 0, 0], ["Al", "4a", 0, 0, 0.4167], ["Ge", "4a", 0, 0, 0.5837]], "relaxed_in": "r²SCAN", "starting_structure": "a measured one from the Crystallography Open Database", "slab": {"atoms": 24, "thickness_A": 14.8, "surface_cell": {"a": 4.38, "b": 8.75, "gamma": 90.0}}}, "ground_state": {"method": "r²SCAN", "program": "dft", "energy_above_hull_meV_per_atom": 0, "magnetic_order": "none"}, "notes_on_the_results": {"notes": ["Another cut of this face gives 1.37 J/m², as the mean of its two sides."]}, "run_times": {"this_property": ["The learned potential PET-OMat, first guess at the structure, which DFT may not use (6 atoms): 10 s on 4 vCPUs (AMD EPYC).", "The learned potential PET-OMat, screening and relaxations of candidate slabs, 3 runs (at most 112 atoms): from 26 s (1 face) to 2.0 min (12 faces) on 16 vCPUs, summing to 3.0 min.", "r²SCAN relaxation in a fixed cell, 4 runs (cell with vacuum): from 26 s (12 atoms, 81 k-points, 4 steps) to 88 s (24 atoms, 45 k-points, 5 steps) on 16 vCPUs (AMD EPYC), summing to 4.1 min.", "r²SCAN single point, 5 runs: from 24 s (12 atoms, 169 k-points, cell with vacuum) to 2.7 min (24 atoms, 91 k-points, cell with vacuum) on 16 vCPUs (AMD EPYC), summing to 6.1 min.", "r²SCAN single point, 3 runs (6 atoms): from 94 s (1,521 k-points) to 2.8 min (1,456 k-points) on 4 vCPUs (AMD EPYC), summing to 7.1 min.", "Together these used 4.0 vCPU-hours.", "These runs were for 4 cuts of its faces together."]}}